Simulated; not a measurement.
{"material": "amorphous Al₀.₅Ca₀.₅O₀.₇₆N₀.₃₃ on GaN", "family": "amorphous insulators on GaN and silicon carbide", "design": {"channel": "GaN", "host": "Ca", "guest": "Al", "share": 0.5, "nitrogen": 0.3}, "what": "one cell of amorphous Al₀.₅Ca₀.₅O₀.₇₆N₀.₃₃", "formula": "Al29Ca29N19O44", "method": "Quenched from the melt with the learned potential PET-MAD, which also gave the vibrations, and relaxed with its cell in r²SCAN (our DFT code). The gap with vibrations is from one snapshot, so its difference from the gap at rest is noisy. A gap is at Γ. It passes over one filled level for every 20 anions, and up to as many empty ones that are spread over fewer than ten atoms. Our DFT code is version 0.2.0, and VASP is version 6.6.1, in our patched build r10. PET-MAD gives forces in two ways, as the gradient of its energy and by a quicker direct prediction, which needn't agree with it. This cell was quenched with the gradient, and the glasses in the method's own check against measurements with the direct forces. The optical permittivity is from r²SCAN in VASP.", "check_against_measurements": {"summary": "Barriers for holes were compared with 18 photoemission values from three groups, mostly of simple oxides on GaN. A change of insulator within one group's values was 0.63 eV off, against 1.03 eV for predicting no change, but among the metal oxides alone it was hardly better than predicting no change. Barriers for electrons failed the same check (1.6 eV off, no better than no change), and oxynitrides, the interface's own dipole and the other properties are unchecked.", "properties": {"barrier for holes": {"bar": "missed, with an error in a change of 0.63 eV, where 0.5 was allowed and predicting no change gives 1.03", "least_change_taken_as_resolved": "0.65 eV"}}, "failed": {"barrier for electrons": "an error in a change of 1.63 eV, against a bar of 0.50 and 1.60 for predicting no change"}}, "known_limit": "Against 12 measured cases on GaN and SiC, ten of this method's conduction edges were within about 0.8 eV, as often high as low. MgO's was about 3 eV too low, and that of an oxide of Al and Ti 1.5 eV too high. So a change in the barrier for electrons between insulators was no better than predicting none.", "caveats": ["By our own rule, a cell is partly crystallised if its cations' strongest Bragg peak is over half a perfect crystal's. Glassy ones have 0.15 to 0.4 of it, and some lie between.", "The hybrid's gaps of these glasses can miss those of real films by about 2 eV either way. Silica's is 9.9 eV against a measured 8.9 (Afanas'ev and Stesmans, 2000), and MgO's barriers on GaN are 2.3 eV for holes and 0.1 for electrons, against a measured 1.2 and 2.8 (Supardan and colleagues, 2019)."], "quench_ps": 13.8, "partly_crystallised": false, "density_g_cm3": 2.948, "optical_permittivity_zz": 3.452, "gap_ev": {"r2scan": 2.744, "hse06": 3.51, "dielectric_dependent_pbe0": 4.546, "dielectric_dependent_pbe0_with_vibrations": 4.315}, "cations": {"Al": {"anions_around": 3.931, "median_bond_angstrom": 1.825}, "Ca": {"anions_around": 5.621, "median_bond_angstrom": 2.437}}, "largest_force_left_ev_angstrom": 0.024, "structure_from_learned_potential": {"lattice_angstrom": [[11.839, 0.0, 0.0], [0.0, 11.839, 0.0], [0.0, 0.0, 11.839]], "sites_fractional": [["O", 0.6133, 0.3482, 0.9899], ["Al", 0.784, 0.5077, 0.4421], ["N", 0.3144, 0.8409, 0.4107], ["O", 0.9987, 0.2974, 0.9469], ["Al", 0.0744, 0.9434, 0.1758], ["O", 0.5743, 0.5862, 0.9561], ["Al", 0.2168, 0.3925, 0.5682], ["Ca", 0.5954, 0.3394, 0.1861], ["O", 0.9314, 0.9194, 0.1419], ["Al", 0.312, 0.2933, 0.1325], ["Ca", 0.1187, 0.4018, 0.3263], ["O", 0.4026, 0.4124, 0.1576], ["N", 0.7853, 0.2493, 0.2037], ["Ca", 0.035, 0.8353, 0.6861], ["O", 0.3522, 0.6029, 0.0271], ["O", 0.8542, 0.8756, 0.666], ["O", 0.467, 0.8216, 0.0565], ["O", 0.195, 0.7986, 0.8259], ["Al", 0.4723, 0.3332, 0.7035], ["Al", 0.1616, 0.8746, 0.4467], ["O", 0.0999, 0.0878, 0.1254], ["O", 0.712, 0.0643, 0.7367], ["N", 0.9491, 0.5397, 0.4584], ["N", 0.4427, 0.2503, 0.8365], ["N", 0.1449, 0.2688, 0.5091], ["Al", 0.8887, 0.3719, 0.8726], ["Ca", 0.7415, 0.4699, 0.7216], ["Ca", 0.2975, 0.6418, 0.435], ["Al", 0.3823, 0.9733, 0.4614], ["Al", 0.1615, 0.0317, 0.9978], ["Ca", 0.9786, 0.24, 0.1443], ["Al", 0.5583, 0.6182, 0.8042], ["N", 0.1121, 0.9831, 0.5549], ["Al", 0.683, 0.9855, 0.3724], ["Ca", 0.6515, 0.1824, 0.885], ["Ca", 0.3643, 0.2981, 0.4147], ["N", 0.7499, 0.7446, 0.1426], ["Al", 0.3736, 0.5559, 0.1767], ["O", 0.2556, 0.4625, 0.4436], ["Ca", 0.2274, 0.0002, 0.7325], ["O", 0.3312, 0.3515, 0.6516], ["N", 0.7637, 0.3465, 0.4566], ["O", 0.6873, 0.496, 0.1374], ["Ca", 0.9708, 0.1523, 0.7989], ["O", 0.1415, 0.1615, 0.7275], ["Ca", 0.9044, 0.9791, 0.4975], ["O", 0.7717, 0.1039, 0.4216], ["Al", 0.7311, 0.9179, 0.7465], ["O", 0.7983, 0.2759, 0.8026], ["Al", 0.9028, 0.7743, 0.1192], ["Al", 0.8211, 0.237, 0.3541], ["Ca", 0.3877, 0.8901, 0.9122], ["O", 0.4834, 0.662, 0.5241], ["O", 0.6163, 0.8697, 0.6647], ["N", 0.0924, 0.7293, 0.487], ["Al", 0.6548, 0.6232, 0.2029], ["Al", 0.6844, 0.4769, 0.9914], ["O", 0.51, 0.4301, 0.4732], ["O", 0.254, 0.6182, 0.2394], ["O", 0.9866, 0.6452, 0.7089], ["N", 0.8219, 0.4956, 0.9317], ["O", 0.1036, 0.9361, 0.3188], ["O", 0.4151, 0.1917, 0.0931], ["Al", 0.0967, 0.1413, 0.5866], ["Ca", 0.7649, 0.1998, 0.6242], ["O", 0.9723, 0.2558, 0.3403], ["N", 0.7643, 0.8542, 0.4011], ["O", 0.0519, 0.4382, 0.132], ["Ca", 0.1554, 0.1306, 0.3464], ["Ca", 0.7356, 0.7429, 0.5811], ["O", 0.5163, 0.0308, 0.9387], ["Al", 0.4851, 0.6763, 0.0453], ["Al", 0.1026, 0.8407, 0.9387], ["Al", 0.0044, 0.6643, 0.3757], ["N", 0.1799, 0.8794, 0.0713], ["O", 0.6578, 0.0201, 0.2211], ["O", 0.2349, 0.3245, 0.0084], ["O", 0.4467, 0.7195, 0.8142], ["Ca", 0.2488, 0.2785, 0.8138], ["O", 0.2369, 0.2763, 0.2552], ["O", 0.379, 0.9772, 0.618], ["Al", 0.5462, 0.5348, 0.5693], ["Ca", 0.542, 0.7723, 0.3787], ["O", 0.1359, 0.5052, 0.6384], ["Al", 0.7419, 0.1181, 0.1528], ["Ca", 0.478, 0.0941, 0.269], ["O", 0.6988, 0.5503, 0.5579], ["N", 0.7371, 0.6064, 0.3336], ["Ca", 0.9653, 0.3427, 0.5375], ["Ca", 0.8845, 0.9647, 0.964], ["O", 0.75, 0.8657, 0.8849], ["N", 0.1282, 0.5147, 0.8975], ["N", 0.5001, 0.6457, 0.202], ["O", 0.9829, 0.7546, 0.9877], ["N", 0.9644, 0.6896, 0.234], ["O", 0.9494, 0.4132, 0.7369], ["O", 0.572, 0.256, 0.606], ["N", 0.5367, 0.9692, 0.424], ["Al", 0.4192, 0.1416, 0.948], ["Al", 0.6058, 0.3179, 0.4657], ["Al", 0.0398, 0.606, 0.571], ["Ca", 0.6382, 0.9107, 0.041], ["N", 0.0584, 0.9834, 0.8857], ["Ca", 0.1194, 0.6265, 0.099], ["O", 0.9454, 0.1564, 0.6043], ["O", 0.5447, 0.2483, 0.3483], ["N", 0.5268, 0.4845, 0.7245], ["O", 0.7565, 0.0844, 0.0146], ["O", 0.2849, 0.072, 0.9237], ["Al", 0.7974, 0.7458, 0.2996], ["Al", 0.0491, 0.518, 0.7682], ["O", 0.3349, 0.098, 0.3933], ["Ca", 0.4456, 0.4114, 0.9526], ["Al", 0.1045, 0.3988, 0.9947], ["Ca", 0.4481, 0.802, 0.6408], ["Ca", 0.5522, 0.0503, 0.6187], ["Ca", 0.8338, 0.688, 0.8716], ["Ca", 0.2789, 0.6286, 0.8446], ["Ca", 0.8701, 0.5066, 0.1705], ["Ca", 0.3167, 0.8102, 0.2041], ["O", 0.6929, 0.6533, 0.7576]]}, "structure_after_r2scan": {"lattice_angstrom": [[11.798, 0.152, 0.244], [0.152, 11.868, -0.084], [0.244, -0.084, 11.733]], "sites_fractional": [["O", 0.6149, 0.3503, 0.9867], ["Al", 0.7821, 0.5073, 0.4401], ["N", 0.3207, 0.8385, 0.416], ["O", 0.0045, 0.3007, 0.9427], ["Al", 0.0733, 0.9423, 0.172], ["O", 0.5748, 0.5873, 0.9612], ["Al", 0.2164, 0.395, 0.569], ["Ca", 0.5986, 0.3333, 0.1832], ["O", 0.9292, 0.9233, 0.1432], ["Al", 0.3141, 0.2936, 0.1304], ["Ca", 0.1202, 0.406, 0.3256], ["O", 0.4015, 0.4115, 0.1584], ["N", 0.7901, 0.241, 0.2018], ["Ca", 0.0363, 0.8355, 0.6836], ["O", 0.3489, 0.6049, 0.0325], ["O", 0.8561, 0.8771, 0.6638], ["O", 0.463, 0.8231, 0.0667], ["O", 0.1971, 0.7926, 0.8149], ["Al", 0.4707, 0.3344, 0.7029], ["Al", 0.1654, 0.8741, 0.4456], ["O", 0.0971, 0.0862, 0.1252], ["O", 0.712, 0.066, 0.7349], ["N", 0.947, 0.5449, 0.4593], ["N", 0.4452, 0.2478, 0.8335], ["N", 0.1472, 0.2718, 0.5088], ["Al", 0.8922, 0.374, 0.8709], ["Ca", 0.7437, 0.4698, 0.7208], ["Ca", 0.2975, 0.6391, 0.4421], ["Al", 0.3831, 0.9743, 0.4634], ["Al", 0.1575, 0.0307, 0.9929], ["Ca", 0.983, 0.2451, 0.1439], ["Al", 0.5585, 0.6192, 0.8102], ["N", 0.1128, 0.9861, 0.5503], ["Al", 0.6871, 0.9812, 0.3734], ["Ca", 0.6531, 0.1834, 0.8867], ["Ca", 0.3617, 0.2936, 0.4114], ["N", 0.7513, 0.7388, 0.1412], ["Al", 0.3702, 0.5551, 0.1822], ["O", 0.2576, 0.4602, 0.441], ["Ca", 0.2223, 0.9977, 0.731], ["O", 0.3291, 0.3539, 0.6537], ["N", 0.7632, 0.3472, 0.4548], ["O", 0.6849, 0.4921, 0.1424], ["Ca", 0.9662, 0.1503, 0.7987], ["O", 0.1387, 0.1614, 0.7264], ["Ca", 0.9056, 0.9788, 0.4996], ["O", 0.7725, 0.1019, 0.4224], ["Al", 0.7293, 0.9196, 0.7456], ["O", 0.8024, 0.2789, 0.8022], ["Al", 0.9026, 0.7782, 0.12], ["Al", 0.8236, 0.2333, 0.3528], ["Ca", 0.3791, 0.8877, 0.9237], ["O", 0.4754, 0.6619, 0.535], ["O", 0.6176, 0.8709, 0.6651], ["N", 0.0903, 0.7318, 0.4869], ["Al", 0.6507, 0.6221, 0.2066], ["Al", 0.6837, 0.4773, 0.9947], ["O", 0.5089, 0.4316, 0.4766], ["O", 0.2458, 0.6176, 0.2469], ["O", 0.9815, 0.6494, 0.7129], ["N", 0.8244, 0.4973, 0.9376], ["O", 0.1193, 0.926, 0.309], ["O", 0.4185, 0.1897, 0.0893], ["Al", 0.0985, 0.1437, 0.5848], ["Ca", 0.7636, 0.2002, 0.6221], ["O", 0.9751, 0.2524, 0.3405], ["N", 0.7725, 0.8528, 0.4039], ["O", 0.0524, 0.4415, 0.1328], ["Ca", 0.1546, 0.1298, 0.3423], ["Ca", 0.7413, 0.7415, 0.5799], ["O", 0.5127, 0.0239, 0.9324], ["Al", 0.4805, 0.6778, 0.0517], ["Al", 0.1047, 0.8378, 0.9316], ["Al", 0.0044, 0.6684, 0.3756], ["N", 0.1813, 0.8788, 0.0611], ["O", 0.6658, 0.0134, 0.2215], ["O", 0.2386, 0.3285, 0.0076], ["O", 0.4476, 0.7223, 0.8237], ["Ca", 0.2477, 0.272, 0.8135], ["O", 0.2357, 0.2735, 0.2535], ["O", 0.3783, 0.9813, 0.6198], ["Al", 0.5427, 0.5354, 0.5738], ["Ca", 0.5323, 0.7723, 0.3841], ["O", 0.139, 0.5148, 0.6372], ["Al", 0.7535, 0.1078, 0.1531], ["Ca", 0.4846, 0.0904, 0.2681], ["O", 0.6948, 0.5506, 0.5601], ["N", 0.7337, 0.607, 0.3347], ["Ca", 0.964, 0.3424, 0.5346], ["Ca", 0.8834, 0.9558, 0.9596], ["O", 0.7472, 0.8649, 0.8825], ["N", 0.1296, 0.5189, 0.8975], ["N", 0.4942, 0.6446, 0.208], ["O", 0.9819, 0.7586, 0.9839], ["N", 0.9627, 0.694, 0.2346], ["O", 0.9534, 0.4194, 0.7356], ["O", 0.5715, 0.2559, 0.6037], ["N", 0.5386, 0.9696, 0.4253], ["Al", 0.4179, 0.1388, 0.9427], ["Al", 0.605, 0.3182, 0.4639], ["Al", 0.0361, 0.6087, 0.5717], ["Ca", 0.6323, 0.9118, 0.0384], ["N", 0.0591, 0.9811, 0.8809], ["Ca", 0.1271, 0.627, 0.0966], ["O", 0.946, 0.1596, 0.6026], ["O", 0.546, 0.2469, 0.3476], ["N", 0.5208, 0.4862, 0.7314], ["O", 0.7549, 0.0803, 0.0107], ["O", 0.2816, 0.0756, 0.9204], ["Al", 0.7977, 0.7415, 0.2999], ["Al", 0.0499, 0.524, 0.7701], ["O", 0.334, 0.0943, 0.3895], ["Ca", 0.4457, 0.4115, 0.9508], ["Al", 0.1063, 0.4021, 0.9926], ["Ca", 0.4484, 0.8071, 0.6511], ["Ca", 0.5497, 0.0529, 0.6229], ["Ca", 0.8301, 0.687, 0.8751], ["Ca", 0.2849, 0.6219, 0.8353], ["Ca", 0.8702, 0.5195, 0.1555], ["Ca", 0.3055, 0.8132, 0.2127], ["O", 0.6937, 0.6509, 0.7604]]}, "run_times": ["r²SCAN and HSE06 on the channel's crystal in our DFT code (4 atoms): 11 s on 16 vCPUs (Intel Xeon).", "melt and quench of the insulator on the channel with PET-MAD, 10 runs (305 atoms): 1,135 to 1,772 s each on 16 vCPUs (AMD EPYC, Intel Xeon).", "r²SCAN relaxation of the stack in our DFT code, 10 runs (395 atoms): 508 to 1,589 s each on 16 vCPUs (AMD EPYC, Intel Xeon).", "melt, quench and vibrations of the glass with PET-MAD, on its energy's gradient, 6 runs (121 atoms): 3,616 to 4,024 s each on 4 vCPUs (AMD EPYC).", "r²SCAN relaxation of the glass in our DFT code, 6 runs (121 atoms): 118 to 326 s each on 16 vCPUs (AMD EPYC, Intel Xeon).", "levels of the glass in our DFT code, once with HSE06 and twice with dielectric-dependent PBE0, 6 runs (121 atoms): 220 to 480 s each on 16 vCPUs (AMD EPYC, Intel Xeon)."]}